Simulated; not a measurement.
{"formula": "Sr2BiPdO6", "space_group": "P2_1/c", "property": "electric field gradients and quadrupole couplings", "method": {"name": "r²SCAN", "program": "dft", "known_error": "In our tests on 74 crystals, 83 quadrupole couplings of various elements lay typically 10% from the measured ones, and within 25% four times in five, though small ones can be far off."}, "notes": ["The gradients are for atoms at rest. Vzz is the tensor's principal value of largest size. A coupling is the size of eQVzz/h, for the isotope's tabulated quadrupole moment Q (Stone, IAEA, INDC(NDS)-0833, 2021, and for Bi arXiv:2503.19488). A site's number counts its element's sites in the structure's order. The gradients are calculated with harder PAW data than usual, which can change the gradients at elements other than Bi by about a tenth.", "Spin–orbit coupling is left out, which can move the gradients at and beside Bi. In our tests it moved some heavy elements' by next to nothing, and Bi's in Bi₂Se₃ by over half."], "caution": "Some of these results are doubtful; see the notes after them.", "values": {"sites": {"Sr": {"Vzz_1e21_V_per_m2": -4.7, "asymmetry": 0.59, "isotope": "87Sr", "quadrupole_coupling_size_MHz": 34.7, "highest_NQR_line_MHz": 5.62}, "Bi": {"Vzz_1e21_V_per_m2": -2.96, "asymmetry": 0.67, "Vzz_axis": "at 38° to its shortest bond (to O)", "isotope": "209Bi", "quadrupole_coupling_size_MHz": 30.2, "highest_NQR_line_MHz": 4.84}, "Pd": {"Vzz_1e21_V_per_m2": null}, "O1": {"Vzz_1e21_V_per_m2": 15.4, "asymmetry": 0.14, "isotope": "17O", "quadrupole_coupling_size_MHz": 9.55, "highest_NQR_line_MHz": 2.86}, "O2": {"Vzz_1e21_V_per_m2": 15.4, "asymmetry": 0.08, "isotope": "17O", "quadrupole_coupling_size_MHz": 9.53, "highest_NQR_line_MHz": 2.86}, "O3": {"Vzz_1e21_V_per_m2": 15.3, "asymmetry": 0.09, "isotope": "17O", "quadrupole_coupling_size_MHz": 9.45, "highest_NQR_line_MHz": 2.83}}}, "structure": {"cell": {"a": 5.768, "b": 5.815, "c": 9.973, "beta": 124.94}, "sites": [["Sr", "4e", 0.2601, 0.0396, 0.7514], ["Bi", "2a", 0, 0, 0], ["Pd", "2d", 0.5, 0, 0.5], ["O", "4e", 0.1806, 0.0196, 0.2569], ["O", "4e", 0.257, 0.7049, 0.0401], ["O", "4e", 0.3376, 0.2168, 0.0401]], "relaxed_in": "r²SCAN", "starting_structure": "a calculated one from the Alexandria database"}, "ground_state": {"method": "r²SCAN", "program": "dft", "energy_above_hull_meV_per_atom": 27, "magnetic_order": "none"}, "notes_on_the_results": {"notes": ["In 10²¹ V/m², Vzz comes out as +0.35 (asymmetry 0.77) at Pd. That isn't given as a value, since it's what is left of large parts that cancel, on which our codes have disagreed.", "At Bi, a coarser mesh of k-points changes the gradient by 6%.", "By Löwdin's projections, Bi's p orbital along the axis of Vzz holds 0.56 electrons, and the two across it 0.55 each on average. These counts move charge from anions to cations, so they compare only between sites with like neighbours, and to about 0.03 electron. In our tests an imbalance of under 0.2 electron followed the gradient poorly.", "At Sr, O1, O2 and O3, a coarser mesh of k-points may change the gradient by up to a quarter, or by 0.04 × 10²¹ V/m² where it is small."]}, "run_times": {"this_property": ["r²SCAN single point with electric field gradients, 2 runs (20 atoms, 800 eV cutoff): 73 s (350 k-points) and 1.8 min (672 k-points) on 16 vCPUs (AMD EPYC).", "r²SCAN single point (20 atoms, 350 k-points): 26 s on 16 vCPUs (AMD EPYC).", "Together these used 55 vCPU-minutes."]}}